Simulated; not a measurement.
{"formula": "RhNbO4", "space_group": "C2/m", "property": "electric field gradients and quadrupole couplings", "method": {"name": "r²SCAN", "program": "dft", "known_error": "In our tests on 74 crystals, 83 quadrupole couplings of various elements lay typically 10% from the measured ones, and within 25% four times in five, though small ones can be far off."}, "notes": ["The gradients are for atoms at rest. Vzz is the tensor's principal value of largest size. A coupling is the size of eQVzz/h, for the isotope's tabulated quadrupole moment Q (Stone, IAEA, INDC(NDS)-0833, 2021). A site's number counts its element's sites in the structure's order.", "The remaining notes are on the crystal's structure and ground state.", "In our tests on compounds of Rh, Ir, Pd, Pt or Au with oxygen or a halogen, the gap in r²SCAN was typically 30 to 50% narrower than HSE06's, which may itself be too wide."], "caution": "Some of these results are doubtful; see the notes after them.", "structure": {"cell": {"a": 12.48, "b": 3.949, "c": 6.67, "beta": 108.1}, "sites": [["Rh", "4i", 0.2044, 0, 0.3182], ["Nb", "4i", 0.1044, 0, 0.7272], ["O", "4i", 0.0523, 0, 0.3614], ["O", "4i", 0.1454, 0, 0.0076], ["O", "4i", 0.2605, 0, 0.6412], ["O", "4i", 0.3662, 0, 0.3058]], "relaxed_in": "r²SCAN", "starting_structure": "a calculated one from the Alexandria database"}, "values": {"sites": {"Rh": {"Vzz_1e21_V_per_m2": 2.14, "asymmetry": 0.13}, "Nb": {"Vzz_1e21_V_per_m2": -2.54, "asymmetry": 0.44, "Vzz_axis": "at 30° to its shortest bond (to O)", "isotope": "93Nb", "quadrupole_coupling_size_MHz": 19.6, "highest_NQR_line_MHz": 3.22}, "O1": {"Vzz_1e21_V_per_m2": 5.37, "asymmetry": 0.44, "isotope": "17O", "quadrupole_coupling_size_MHz": 3.33, "highest_NQR_line_MHz": 0.964}, "O2": {"Vzz_1e21_V_per_m2": 4.35, "asymmetry": 0.05, "isotope": "17O", "quadrupole_coupling_size_MHz": 2.69, "highest_NQR_line_MHz": 0.807}, "O3": {"Vzz_1e21_V_per_m2": -6.77, "asymmetry": 0.83, "isotope": "17O", "quadrupole_coupling_size_MHz": 4.19, "highest_NQR_line_MHz": 1.14}, "O4": {"Vzz_1e21_V_per_m2": -8.0, "asymmetry": 0.49, "isotope": "17O", "quadrupole_coupling_size_MHz": 4.95, "highest_NQR_line_MHz": 1.42}}}, "ground_state": {"method": "r²SCAN", "program": "dft", "energy_above_hull_meV_per_atom": 55, "magnetic_order": "none"}, "notes_on_the_results": {"notes": ["By Löwdin's projections, Nb's d orbitals hold 3.08 electrons, and dxy + dx²−y² − (dxz + dyz)/2 − dz² is −0.15, with z along the axis of Vzz. These counts move charge from anions to cations, so they compare only between sites with like neighbours, and to about 0.03 electron. A positive imbalance makes Vzz more positive, but uneven p orbitals, which aren't counted, often outweigh it.", "Where the asymmetry is near 1, Vzz's sign and axis say little.", "The remaining notes are on the crystal's structure and ground state.", "The crystal lies 55 meV per atom above another structure of this formula, one from our own calculations in space group P-42_1m."]}, "run_times": {"this_property": ["r²SCAN single point with electric field gradients (12 atoms, 240 k-points): 14 s on 4 vCPUs (AMD EPYC).", "r²SCAN single point (12 atoms, 240 k-points): 22 s on 4 vCPUs (AMD EPYC).", "Together these used 2.4 vCPU-minutes."]}}